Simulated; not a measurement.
{"formula": "CsPrCdTe3", "space_group": "Cmcm", "property": "electronic permittivity and Born charges", "method": {"name": "HSE06 perturbation theory, with the ions held, on the structure from r²SCAN+rVV10", "program": "our DFT code", "known_error": "In our tests of HSE06 on 19 crystals without moments, the electronic permittivity was typically 2% from the measured one, and at worst 35% too low, but no tested crystal had 4f in the core."}, "notes": ["The structure's stability wasn't tested in HSE06.", "The values leave out spin–orbit coupling.", "The remaining notes are on the crystal's structure and ground state.", "Pr is calculated as trivalent, with its 4f electrons held in the core, so their moment and levels are left out. Its PAW file is pslibrary's, regenerated with an added f projector that was set by agreement with VASP.", "The gap in r²SCAN+rVV10 is typically 20 to 30% too narrow, by our tests.", "With spin–orbit coupling a gap in r²SCAN+rVV10 is usually too narrow, so it needn't be nearer the real one than the gap without.", "The ground state's values with spin–orbit coupling are our DFT code's without it, plus the changes that VASP finds in r²SCAN, since our DFT code can't add it with our PAW files that hold 4f electrons in the core."], "caution": "Some of these results are doubtful; see the notes after them.", "structure": {"cell": {"a": 4.607, "b": 16.694, "c": 12.082}, "sites": [["Cs", "4c", 0, 0.2529, 0.25], ["Pr", "4a", 0, 0, 0], ["Cd", "4c", 0, 0.5398, 0.25], ["Te", "4c", 0, 0.9348, 0.25], ["Te", "8f", 0, 0.3713, 0.553]], "relaxed_in": "r²SCAN+rVV10", "starting_structure": "a measured one from the Crystallography Open Database"}, "values": {"electronic_permittivity": null, "refractive_index": null, "principal_refractive_indices": null, "birefringence": null, "reflectance_below_the_gap": null, "electronic_polarisability_Å3_per_formula_unit": null, "electronic_permittivity_tensor": null, "born_charges_e": null}, "ground_state": {"method": "r²SCAN+rVV10", "program": "our DFT code", "energy_above_hull_meV_per_atom": 0, "magnetic_order_without_4f_moments": "none"}, "notes_on_the_results": {"notes": ["The numbers that follow are only as calculated, and are too unsure to count as results. The response to a field didn't converge with the k-points of our usual mesh, and a run on a finer one gave no result.", "Electronic permittivity ε∞, with the ions held: 6.20 along a, 4.65 along b and 6.29 along c, with a mean of 5.71. Well below the gap and above the vibrations, the mean gives a refractive index of 2.390, and the birefringence is 0.352.", "Born charges in e, as means over directions: Cs +1.45 (principal values +1.15, +1.32 and +1.87), Pr +3.73 (principal values +1.78, +4.68 and +4.73), Cd +1.58 (principal values +0.84, +1.95 and +1.95), Te1 −2.31 (principal values −3.39, −2.31 and −1.25), Te2 −2.22 (principal values −2.76, −2.29 and −1.62).", "The remaining notes are on the crystal's structure and ground state.", "The ground state's band edges weren't searched for again with spin–orbit coupling, so its gap with that may be too wide."]}, "run_times": {"this_property": ["Our DFT code, HSE06 single point (12 atoms, 12 k-points): 84 s on 16 vCPUs (AMD EPYC).", "Our DFT code, HSE06 DFPT permittivity and Born charges with their ground state (12 atoms, 12 k-points): 17 min on 32 vCPUs (AMD EPYC).", "Our DFT code, r²SCAN DFPT permittivity and Born charges with their ground state (12 atoms, 12 k-points): 6.8 min on 4 vCPUs (AMD EPYC).", "Our DFT code, r²SCAN DFPT permittivity and Born charges with their ground state (12 atoms, 48 k-points, 256-point k-mesh for the field's response in a reduced basis): 5.7 min on 16 vCPUs (AMD EPYC).", "Our DFT code, HSE06 DFPT permittivity and Born charges with their ground state, unfinished (12 atoms, 48 k-points): 10 h on 32 vCPUs (AMD EPYC).", "Together these used 331 vCPU-hours."]}}